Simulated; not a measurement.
{"series": "On InF₃(01-12), one In atom takes 2 of an anionic ligand in exchange for the surface's halide", "what_changes": "the ligand", "about": "These values are gathered from the members' own records, and the series may have further members that aren't given here. A pair of members is compared in the methods that have both. The methods disagree on it if two put it in opposite orders, each by more than any stated margin, and it's otherwise too close to tell if one is within that margin. Signs are counted likewise. A percentage is null where the mean size is within the margin. Agreement between methods doesn't show that they're right.", "quantities": [{"quantity": "the energy to take up the last ligand from its acid, in eV", "methods_and_checks": ["A model of a step in thermal atomic layer etching. Materials and reagents are varied systematically, so this pair needn't be a known or workable etch. Each value is the energy of its equation's right side less the left, so a large positive one is a very unfavourable step. What isn't in square brackets is a gas. Each gas is the one written molecule, though some would condense or form dimers, as those of Al and Ga do strongly. Plane-wave PAW DFT, with no zero-point terms. Learned potentials proposed the structures, r²SCAN+rVV10 converged them, and any other method is a single point on those. RPBE has no dispersion term, so can put a state that dispersion binds, as it does a large adsorbed molecule, far too high. This sort missed our check against the temperatures at which chlorosilanes and TiCl₄ begin to etch fluoride powders, which tests only an order. Over 17 cases, the energy of an atom's whole removal from one flat face in r²SCAN+rVV10 put 28 of 38 like pairs (74%) in the measured order, where the mark was 75% and chance gives 50%. Those cases rest on seven slabs, and no other ligand or sort of surface was tested. With two or more ligands on the atom, one search alone can miss a far lower form. "], "members": [{"member": "Br", "note": "[In with 1 Br] + HBr → [In with 2 Br] + HF. By a learned potential, the surface with 2 Br on its In atom and 2 F fewer is metastable by about 0.5 eV.", "r²SCAN+rVV10": -0.06, "HSE06-D3(BJ)": -0.21, "rev-vdW-DF2": -0.12, "RPBE": 0.14, "ωB97M-V": -0.08}, {"member": "CF₃COO", "note": "[In with 1 CF₃COO] + CF₃COOH → [In with 2 CF₃COO] + HF. By a learned potential, the surface with 2 CF₃COO on its In atom and 2 F fewer is metastable by about 0.8 eV.", "r²SCAN+rVV10": -0.11, "HSE06-D3(BJ)": 0.09, "rev-vdW-DF2": 0.06, "RPBE": 0.87, "ωB97M-V": -0.08}, {"member": "CH₃", "note": "[In with 1 CH₃] + CH₄ → [In with 2 CH₃] + HF. With 2 CH₃, a ligand is mainly bonded to a neighbouring In atom. By a learned potential, the surface with 2 CH₃ on its In atom and 2 F fewer is metastable by about 1.8 eV.", "r²SCAN+rVV10": 1.82, "HSE06-D3(BJ)": 1.78, "rev-vdW-DF2": 1.62, "RPBE": 2.19, "ωB97M-V": 1.77}, {"member": "Cl", "note": "[In with 1 Cl] + HCl → [In with 2 Cl] + HF. By a learned potential, the surface with 2 Cl on its In atom and 2 F fewer is metastable by about 0.3 eV.", "r²SCAN+rVV10": 0.02, "HSE06-D3(BJ)": -0.09, "rev-vdW-DF2": -0.04, "RPBE": 0.18, "ωB97M-V": 0.0}, {"member": "C₂H₅", "note": "[In with 1 C₂H₅] + C₂H₆ → [In with 2 C₂H₅] + HF. With 2 C₂H₅, 1 of the surface's own F has gone to a new site, and that state's energy includes this, on which the methods can differ much. With 2 C₂H₅, a ligand is mainly bonded to a neighbouring In atom. By a learned potential, the surface with 2 C₂H₅ on its In atom and 2 F fewer is metastable by about 1.5 eV.", "r²SCAN+rVV10": 2.05, "HSE06-D3(BJ)": 1.7, "rev-vdW-DF2": 1.51, "RPBE": 1.28, "ωB97M-V": 1.97}, {"member": "H", "note": "[In with 1 H] + H₂ → [In with 2 H] + HF. With 1 H, 1 H lies under the surface, and no way there was calculated. So that state's energy isn't that of binding on top. With 2 H, a ligand is mainly bonded to a neighbouring In atom. By a learned potential, the surface with 2 H on its In atom and 2 F fewer is metastable by about 1.8 eV.", "r²SCAN+rVV10": 1.07, "HSE06-D3(BJ)": 0.81, "rev-vdW-DF2": 0.82, "RPBE": 0.76, "ωB97M-V": 0.93}, {"member": "HCOO", "note": "[In with 1 HCOO] + HCOOH → [In with 2 HCOO] + HF. By a learned potential, the surface with 2 HCOO on its In atom and 2 F fewer is metastable by about 0.6 eV.", "r²SCAN+rVV10": -0.17, "HSE06-D3(BJ)": -0.08, "rev-vdW-DF2": -0.1, "RPBE": 0.41, "ωB97M-V": -0.16}, {"member": "I", "note": "[In with 1 I] + HI → [In with 2 I] + HF. By a learned potential, the surface with 2 I on its In atom and 2 F fewer is metastable by about 0.7 eV.", "r²SCAN+rVV10": 0.02, "HSE06-D3(BJ)": -0.21, "rev-vdW-DF2": -0.08, "RPBE": 0.24, "ωB97M-V": -0.01}, {"member": "Me₂amd", "note": "[In with 1 Me₂amd] + H(Me₂amd) → [In with 2 Me₂amd] + HF. With 2 Me₂amd, 2 of the surface's own F have gone to new sites, and that state's energy includes this, on which the methods can differ much. Me₂amd is N,N'-dimethylacetamidinate. By a learned potential, the surface with 2 Me₂amd on its In atom and 2 F fewer is metastable by about 1.2 eV.", "r²SCAN+rVV10": 0.93, "HSE06-D3(BJ)": 0.89, "rev-vdW-DF2": 0.86, "RPBE": 2.06}, {"member": "NMe₂", "note": "[In with 1 NMe₂] + HNMe₂ → [In with 2 NMe₂] + HF. NMe₂ is dimethylamide.", "r²SCAN+rVV10": 0.83, "HSE06-D3(BJ)": 0.79, "rev-vdW-DF2": 0.77, "RPBE": 1.59, "ωB97M-V": 0.78}, {"member": "OCH₃", "note": "[In with 1 OCH₃] + CH₃OH → [In with 2 OCH₃] + HF.", "r²SCAN+rVV10": 0.23, "HSE06-D3(BJ)": 0.21, "rev-vdW-DF2": 0.16, "RPBE": 0.52, "ωB97M-V": 0.19}, {"member": "OH", "note": "[In with 1 OH] + H₂O → [In with 2 OH] + HF. With 1 OH, 1 OH lies under the surface, and no way there was calculated. So that state's energy isn't that of binding on top. With 2 OH, 1 OH lies under the surface, and no way there was calculated. So that state's energy isn't that of binding on top.", "r²SCAN+rVV10": 0.15, "HSE06-D3(BJ)": 0.13, "rev-vdW-DF2": 0.1, "RPBE": 0.26, "ωB97M-V": 0.14}, {"member": "OiPr", "note": "[In with 1 OiPr] + iPrOH → [In with 2 OiPr] + HF. OiPr is isopropoxide. By a learned potential, the surface with 2 OiPr on its In atom and 2 F fewer is metastable by about 0.3 eV.", "r²SCAN+rVV10": 0.26, "HSE06-D3(BJ)": 0.25, "rev-vdW-DF2": 0.28, "RPBE": 1.13, "ωB97M-V": 0.21}, {"member": "SCH₃", "note": "[In with 1 SCH₃] + CH₃SH → [In with 2 SCH₃] + HF.", "r²SCAN+rVV10": 0.08, "HSE06-D3(BJ)": -0.1, "rev-vdW-DF2": -0.06, "RPBE": 0.4, "ωB97M-V": 0.07}, {"member": "acac", "note": "[In with 1 acac] + Hacac → [In with 2 acac] + HF. With 2 acac, 1 of the surface's own F has gone to a new site, and that state's energy includes this, on which the methods can differ much. acac is acetylacetonate. By a learned potential, the surface with 2 acac on its In atom and 2 F fewer is metastable by about 0.6 eV. Its own record lists a doubt.", "r²SCAN+rVV10": 0.08, "HSE06-D3(BJ)": 0.06, "rev-vdW-DF2": 0.14, "RPBE": 1.22, "ωB97M-V": -0.02}, {"member": "acnac", "note": "[In with 1 acnac] + Hacnac → [In with 2 acnac] + HF. With 2 acnac, 1 of the surface's own F has gone to a new site, and that state's energy includes this, on which the methods can differ much. acnac is 4-iminopent-2-en-2-olate. By a learned potential, the surface with 2 acnac on its In atom and 2 F fewer is metastable by about 0.2 eV. Its own record lists a doubt.", "r²SCAN+rVV10": -0.09, "HSE06-D3(BJ)": -0.16, "rev-vdW-DF2": -0.07, "RPBE": 1.04, "ωB97M-V": -0.16}, {"member": "dmae", "note": "[In with 1 dmae] + Hdmae → [In with 2 dmae] + HF. With 1 dmae, 1 of the surface's own F has gone to a new site, and that state's energy includes this, on which the methods can differ much. With 2 dmae, 1 of the surface's own F has gone to a new site, and that state's energy includes this, on which the methods can differ much. dmae is 2-dimethylaminoethoxide.", "r²SCAN+rVV10": -0.5, "HSE06-D3(BJ)": -0.43, "rev-vdW-DF2": -0.37, "RPBE": 0.88, "ωB97M-V": -0.57}, {"member": "hfac", "note": "[In with 1 hfac] + Hhfac → [In with 2 hfac] + HF. With 2 hfac, 1 of the surface's own F has gone to a new site, and that state's energy includes this, on which the methods can differ much. hfac is hexafluoroacetylacetonate. By a learned potential, the surface with 2 hfac on its In atom and 2 F fewer is metastable by about 1.0 eV. Its own record lists a doubt.", "r²SCAN+rVV10": 0.19, "HSE06-D3(BJ)": 0.44, "rev-vdW-DF2": 0.34, "RPBE": 1.56, "ωB97M-V": 0.19}, {"member": "tfac", "note": "[In with 1 tfac] + Htfac → [In with 2 tfac] + HF. With 2 tfac, 1 of the surface's own F has gone to a new site, and that state's energy includes this, on which the methods can differ much. tfac is trifluoroacetylacetonate. By a learned potential, the surface with 2 tfac on its In atom and 2 F fewer is metastable by about 0.3 eV.", "r²SCAN+rVV10": 0.1, "HSE06-D3(BJ)": 0.18, "rev-vdW-DF2": 0.25, "RPBE": 1.42, "ωB97M-V": 0.04}], "agreement": {"margin": 0.03, "all methods but RPBE": {"on_each_member's_sign": {"agree": 14, "disagree": 2, "too_close_to_tell": 3}, "on_each_pair's_order": {"agree": 136, "disagree": 17, "too_close_to_tell": 18}}, "all methods": {"on_each_member's_sign": {"agree": 10, "disagree": 8, "too_close_to_tell": 1}, "on_each_pair's_order": {"agree": 108, "disagree": 50, "too_close_to_tell": 13}}, "HSE06-D3(BJ) against r²SCAN+rVV10": {"on_each_member's_sign": {"agree": 15, "disagree": 2, "too_close_to_tell": 2}, "on_each_pair's_order": {"agree": 144, "disagree": 13, "too_close_to_tell": 14}, "mean_difference": -0.0447, "mean_absolute_difference_as_percent_of_the_mean_size": 25.5, "mean_absolute_difference_in_changes_between_members_as_percent_of_their_mean_size": 24.5}, "rev-vdW-DF2 against r²SCAN+rVV10": {"on_each_member's_sign": {"agree": 15, "disagree": 2, "too_close_to_tell": 2}, "on_each_pair's_order": {"agree": 143, "disagree": 11, "too_close_to_tell": 17}, "mean_difference": -0.0437, "mean_absolute_difference_as_percent_of_the_mean_size": 27.1, "mean_absolute_difference_in_changes_between_members_as_percent_of_their_mean_size": 26.0}, "ωB97M-V against r²SCAN+rVV10": {"on_each_member's_sign": {"agree": 15, "disagree": 0, "too_close_to_tell": 3}, "on_each_pair's_order": {"agree": 140, "disagree": 0, "too_close_to_tell": 13}, "mean_difference": -0.0422, "mean_absolute_difference_as_percent_of_the_mean_size": 10.7, "mean_absolute_difference_in_changes_between_members_as_percent_of_their_mean_size": 7.0}, "RPBE against r²SCAN+rVV10": {"on_each_member's_sign": {"agree": 12, "disagree": 5, "too_close_to_tell": 2}, "on_each_pair's_order": {"agree": 115, "disagree": 45, "too_close_to_tell": 11}, "mean_difference": 0.592, "mean_absolute_difference_as_percent_of_the_mean_size": 153.1, "mean_absolute_difference_in_changes_between_members_as_percent_of_their_mean_size": 99.0}}}, {"quantity": "the energy for the atom to leave with its ligands, in eV", "methods_and_checks": ["A model of a step in thermal atomic layer etching. Materials and reagents are varied systematically, so this pair needn't be a known or workable etch. Each value is the energy of its equation's right side less the left, so a large positive one is a very unfavourable step. What isn't in square brackets is a gas. Each gas is the one written molecule, though some would condense or form dimers, as those of Al and Ga do strongly. Plane-wave PAW DFT, with no zero-point terms. Learned potentials proposed the structures, r²SCAN+rVV10 converged them, and any other method is a single point on those. RPBE has no dispersion term, so can put a state that dispersion binds, as it does a large adsorbed molecule, far too high. This sort missed our check against the temperatures at which chlorosilanes and TiCl₄ begin to etch fluoride powders, which tests only an order. Over 17 cases, the energy of an atom's whole removal from one flat face in r²SCAN+rVV10 put 28 of 38 like pairs (74%) in the measured order, where the mark was 75% and chance gives 50%. Those cases rest on seven slabs, and no other ligand or sort of surface was tested. With two or more ligands on the atom, one search alone can miss a far lower form. "], "members": [{"member": "Br", "note": "[In with 2 Br] → [vacancy] + InFBr₂. By a learned potential, the surface with 2 Br on its In atom and 2 F fewer is metastable by about 0.5 eV.", "r²SCAN+rVV10": 3.7, "HSE06-D3(BJ)": 3.37, "rev-vdW-DF2": 2.85, "RPBE": 1.13, "ωB97M-V": 3.51}, {"member": "CF₃COO", "note": "[In with 2 CF₃COO] → [vacancy] + InF(CF₃COO)₂. By a learned potential, the surface with 2 CF₃COO on its In atom and 2 F fewer is metastable by about 0.8 eV.", "r²SCAN+rVV10": 4.65, "HSE06-D3(BJ)": 4.12, "rev-vdW-DF2": 3.57, "RPBE": 1.34, "ωB97M-V": 4.53}, {"member": "CH₃", "note": "[In with 2 CH₃] → [vacancy] + InF(CH₃)₂. With 2 CH₃, a ligand is mainly bonded to a neighbouring In atom. By a learned potential, the surface with 2 CH₃ on its In atom and 2 F fewer is metastable by about 1.8 eV.", "r²SCAN+rVV10": 2.7, "HSE06-D3(BJ)": 2.26, "rev-vdW-DF2": 2.08, "RPBE": 0.2, "ωB97M-V": 2.5}, {"member": "Cl", "note": "[In with 2 Cl] → [vacancy] + InFCl₂. By a learned potential, the surface with 2 Cl on its In atom and 2 F fewer is metastable by about 0.3 eV.", "r²SCAN+rVV10": 3.89, "HSE06-D3(BJ)": 3.52, "rev-vdW-DF2": 3.02, "RPBE": 1.37, "ωB97M-V": 3.7}, {"member": "C₂H₅", "note": "[In with 2 C₂H₅] → [vacancy] + InF(C₂H₅)₂. With 2 C₂H₅, 1 of the surface's own F has gone to a new site, and that state's energy includes this, on which the methods can differ much. With 2 C₂H₅, a ligand is mainly bonded to a neighbouring In atom. By a learned potential, the surface with 2 C₂H₅ on its In atom and 2 F fewer is metastable by about 1.5 eV.", "r²SCAN+rVV10": 2.72, "HSE06-D3(BJ)": 2.54, "rev-vdW-DF2": 2.33, "RPBE": 1.04, "ωB97M-V": 2.56}, {"member": "H", "note": "[In with 2 H] → [vacancy] + InH₂F. With 2 H, a ligand is mainly bonded to a neighbouring In atom. By a learned potential, the surface with 2 H on its In atom and 2 F fewer is metastable by about 1.8 eV.", "r²SCAN+rVV10": 3.1, "HSE06-D3(BJ)": 2.89, "rev-vdW-DF2": 2.54, "RPBE": 1.45, "ωB97M-V": 2.94}, {"member": "HCOO", "note": "[In with 2 HCOO] → [vacancy] + InF(HCOO)₂. By a learned potential, the surface with 2 HCOO on its In atom and 2 F fewer is metastable by about 0.6 eV.", "r²SCAN+rVV10": 4.55, "HSE06-D3(BJ)": 4.12, "rev-vdW-DF2": 3.58, "RPBE": 1.69, "ωB97M-V": 4.42}, {"member": "I", "note": "[In with 2 I] → [vacancy] + InFI₂. By a learned potential, the surface with 2 I on its In atom and 2 F fewer is metastable by about 0.7 eV.", "r²SCAN+rVV10": 3.43, "HSE06-D3(BJ)": 3.21, "rev-vdW-DF2": 2.65, "RPBE": 0.82, "ωB97M-V": 3.27}, {"member": "Me₂amd", "note": "[In with 2 Me₂amd] → [vacancy] + InF(Me₂amd)₂. With 2 Me₂amd, 2 of the surface's own F have gone to new sites, and that state's energy includes this, on which the methods can differ much. By a learned potential, the surface with 2 Me₂amd on its In atom and 2 F fewer is metastable by about 1.2 eV.", "r²SCAN+rVV10": 3.83, "HSE06-D3(BJ)": 3.39, "rev-vdW-DF2": 2.99, "RPBE": -0.01}, {"member": "NMe₂", "note": "[In with 2 NMe₂] → [vacancy] + InF(NMe₂)₂.", "r²SCAN+rVV10": 4.7, "HSE06-D3(BJ)": 4.25, "rev-vdW-DF2": 3.72, "RPBE": 1.23, "ωB97M-V": 4.59}, {"member": "OCH₃", "note": "[In with 2 OCH₃] → [vacancy] + InF(OCH₃)₂.", "r²SCAN+rVV10": 5.11, "HSE06-D3(BJ)": 4.71, "rev-vdW-DF2": 4.14, "RPBE": 2.33, "ωB97M-V": 5.02}, {"member": "OH", "note": "[In with 2 OH] → [vacancy] + InF(OH)₂. With 2 OH, 1 OH lies under the surface, and no way there was calculated. So that state's energy isn't that of binding on top.", "r²SCAN+rVV10": 5.12, "HSE06-D3(BJ)": 4.68, "rev-vdW-DF2": 4.12, "RPBE": 2.45, "ωB97M-V": 4.98}, {"member": "OiPr", "note": "[In with 2 OiPr] → [vacancy] + InF(OiPr)₂. By a learned potential, the surface with 2 OiPr on its In atom and 2 F fewer is metastable by about 0.3 eV.", "r²SCAN+rVV10": 5.1, "HSE06-D3(BJ)": 4.7, "rev-vdW-DF2": 4.05, "RPBE": 1.66, "ωB97M-V": 5.05}, {"member": "SCH₃", "note": "[In with 2 SCH₃] → [vacancy] + InF(SCH₃)₂.", "r²SCAN+rVV10": 4.23, "HSE06-D3(BJ)": 3.97, "rev-vdW-DF2": 3.44, "RPBE": 1.45, "ωB97M-V": 4.05}, {"member": "acac", "note": "[In with 2 acac] → [vacancy] + InF(acac)₂. With 2 acac, 1 of the surface's own F has gone to a new site, and that state's energy includes this, on which the methods can differ much. By a learned potential, the surface with 2 acac on its In atom and 2 F fewer is metastable by about 0.6 eV. Its own record lists a doubt.", "r²SCAN+rVV10": 3.84, "HSE06-D3(BJ)": 3.46, "rev-vdW-DF2": 2.98, "RPBE": 0.21, "ωB97M-V": 3.75}, {"member": "acnac", "note": "[In with 2 acnac] → [vacancy] + InF(acnac)₂. With 2 acnac, 1 of the surface's own F has gone to a new site, and that state's energy includes this, on which the methods can differ much. By a learned potential, the surface with 2 acnac on its In atom and 2 F fewer is metastable by about 0.2 eV. Its own record lists a doubt.", "r²SCAN+rVV10": 4.11, "HSE06-D3(BJ)": 3.75, "rev-vdW-DF2": 3.29, "RPBE": 0.54, "ωB97M-V": 4.01}, {"member": "dmae", "note": "[In with 2 dmae] → [vacancy] + InF(dmae)₂. With 2 dmae, 1 of the surface's own F has gone to a new site, and that state's energy includes this, on which the methods can differ much.", "r²SCAN+rVV10": 4.75, "HSE06-D3(BJ)": 4.38, "rev-vdW-DF2": 3.83, "RPBE": 0.98, "ωB97M-V": 4.7}, {"member": "hfac", "note": "[In with 2 hfac] → [vacancy] + InF(hfac)₂. With 2 hfac, 1 of the surface's own F has gone to a new site, and that state's energy includes this, on which the methods can differ much. By a learned potential, the surface with 2 hfac on its In atom and 2 F fewer is metastable by about 1.0 eV. Its own record lists a doubt.", "r²SCAN+rVV10": 3.72, "HSE06-D3(BJ)": 3.01, "rev-vdW-DF2": 2.65, "RPBE": -0.33, "ωB97M-V": 3.55}, {"member": "tfac", "note": "[In with 2 tfac] → [vacancy] + InF(tfac)₂. With 2 tfac, 1 of the surface's own F has gone to a new site, and that state's energy includes this, on which the methods can differ much. By a learned potential, the surface with 2 tfac on its In atom and 2 F fewer is metastable by about 0.3 eV.", "r²SCAN+rVV10": 3.84, "HSE06-D3(BJ)": 3.36, "rev-vdW-DF2": 2.88, "RPBE": 0.05, "ωB97M-V": 3.71}], "agreement": {"margin": 0.03, "all methods but RPBE": {"on_each_member's_sign": {"agree": 19, "disagree": 0}, "on_each_pair's_order": {"agree": 156, "disagree": 4, "too_close_to_tell": 11}}, "all methods": {"on_each_member's_sign": {"agree": 17, "disagree": 1, "too_close_to_tell": 1}, "on_each_pair's_order": {"agree": 113, "disagree": 48, "too_close_to_tell": 10}}, "HSE06-D3(BJ) against r²SCAN+rVV10": {"on_each_member's_sign": {"agree": 19, "disagree": 0}, "on_each_pair's_order": {"agree": 159, "disagree": 1, "too_close_to_tell": 11}, "mean_difference": -0.389, "mean_absolute_difference_as_percent_of_the_mean_size": 9.6, "mean_absolute_difference_in_changes_between_members_as_percent_of_their_mean_size": 15.4}, "rev-vdW-DF2 against r²SCAN+rVV10": {"on_each_member's_sign": {"agree": 19, "disagree": 0}, "on_each_pair's_order": {"agree": 159, "disagree": 0, "too_close_to_tell": 12}, "mean_difference": -0.862, "mean_absolute_difference_as_percent_of_the_mean_size": 21.2, "mean_absolute_difference_in_changes_between_members_as_percent_of_their_mean_size": 22.5}, "ωB97M-V against r²SCAN+rVV10": {"on_each_member's_sign": {"agree": 18, "disagree": 0}, "on_each_pair's_order": {"agree": 145, "disagree": 1, "too_close_to_tell": 7}, "mean_difference": -0.134, "mean_absolute_difference_as_percent_of_the_mean_size": 3.3, "mean_absolute_difference_in_changes_between_members_as_percent_of_their_mean_size": 6.0}, "RPBE against r²SCAN+rVV10": {"on_each_member's_sign": {"agree": 17, "disagree": 1, "too_close_to_tell": 1}, "on_each_pair's_order": {"agree": 116, "disagree": 43, "too_close_to_tell": 12}, "mean_difference": -3.03, "mean_absolute_difference_as_percent_of_the_mean_size": 74.6, "mean_absolute_difference_in_changes_between_members_as_percent_of_their_mean_size": 92.0}}}, {"quantity": "the energy of the whole removal from this site, in eV", "methods_and_checks": ["A model of a step in thermal atomic layer etching. Materials and reagents are varied systematically, so this pair needn't be a known or workable etch. Each value is the energy of its equation's right side less the left, so a large positive one is a very unfavourable step. What isn't in square brackets is a gas. Each gas is the one written molecule, though some would condense or form dimers, as those of Al and Ga do strongly. Plane-wave PAW DFT, with no zero-point terms. Learned potentials proposed the structures, r²SCAN+rVV10 converged them, and any other method is a single point on those. RPBE has no dispersion term, so can put a state that dispersion binds, as it does a large adsorbed molecule, far too high. This sort missed our check against the temperatures at which chlorosilanes and TiCl₄ begin to etch fluoride powders, which tests only an order. Over 17 cases, the energy of an atom's whole removal from one flat face in r²SCAN+rVV10 put 28 of 38 like pairs (74%) in the measured order, where the mark was 75% and chance gives 50%. Those cases rest on seven slabs, and no other ligand or sort of surface was tested. With two or more ligands on the atom, one search alone can miss a far lower form. "], "members": [{"member": "Br", "note": "[surface] + 2 HBr → [vacancy] + InFBr₂ + 2 HF.", "r²SCAN+rVV10": 3.14, "HSE06-D3(BJ)": 2.5, "rev-vdW-DF2": 2.2, "RPBE": 0.9, "ωB97M-V": 2.93}, {"member": "CF₃COO", "note": "[surface] + 2 CF₃COOH → [vacancy] + InF(CF₃COO)₂ + 2 HF.", "r²SCAN+rVV10": 3.87, "HSE06-D3(BJ)": 3.5, "rev-vdW-DF2": 3.02, "RPBE": 1.92, "ωB97M-V": 3.76}, {"member": "CH₃", "note": "[surface] + 2 CH₄ → [vacancy] + InF(CH₃)₂ + 2 HF.", "r²SCAN+rVV10": 6.22, "HSE06-D3(BJ)": 5.5, "rev-vdW-DF2": 5.05, "RPBE": 3.8, "ωB97M-V": 5.87}, {"member": "Cl", "note": "[surface] + 2 HCl → [vacancy] + InFCl₂ + 2 HF.", "r²SCAN+rVV10": 3.59, "HSE06-D3(BJ)": 2.98, "rev-vdW-DF2": 2.64, "RPBE": 1.34, "ωB97M-V": 3.36}, {"member": "C₂H₅", "note": "[surface] + 2 C₂H₆ → [vacancy] + InF(C₂H₅)₂ + 2 HF.", "r²SCAN+rVV10": 6.3, "HSE06-D3(BJ)": 5.63, "rev-vdW-DF2": 5.13, "RPBE": 3.97, "ωB97M-V": 6.01}, {"member": "H", "note": "[surface] + 2 H₂ → [vacancy] + InH₂F + 2 HF.", "r²SCAN+rVV10": 5.43, "HSE06-D3(BJ)": 4.64, "rev-vdW-DF2": 4.35, "RPBE": 2.95, "ωB97M-V": 5.03}, {"member": "HCOO", "note": "[surface] + 2 HCOOH → [vacancy] + InF(HCOO)₂ + 2 HF.", "r²SCAN+rVV10": 3.73, "HSE06-D3(BJ)": 3.37, "rev-vdW-DF2": 2.88, "RPBE": 1.8, "ωB97M-V": 3.61}, {"member": "I", "note": "[surface] + 2 HI → [vacancy] + InFI₂ + 2 HF.", "r²SCAN+rVV10": 2.85, "HSE06-D3(BJ)": 2.18, "rev-vdW-DF2": 1.92, "RPBE": 0.62, "ωB97M-V": 2.66}, {"member": "Me₂amd", "note": "[surface] + 2 H(Me₂amd) → [vacancy] + InF(Me₂amd)₂ + 2 HF.", "r²SCAN+rVV10": 4.01, "HSE06-D3(BJ)": 3.49, "rev-vdW-DF2": 3.11, "RPBE": 2.16, "ωB97M-V": 3.84}, {"member": "NMe₂", "note": "[surface] + 2 HNMe₂ → [vacancy] + InF(NMe₂)₂ + 2 HF.", "r²SCAN+rVV10": 5.82, "HSE06-D3(BJ)": 5.25, "rev-vdW-DF2": 4.67, "RPBE": 3.63, "ωB97M-V": 5.62}, {"member": "OCH₃", "note": "[surface] + 2 CH₃OH → [vacancy] + InF(OCH₃)₂ + 2 HF.", "r²SCAN+rVV10": 5.47, "HSE06-D3(BJ)": 5.0, "rev-vdW-DF2": 4.37, "RPBE": 3.19, "ωB97M-V": 5.32}, {"member": "OH", "note": "[surface] + 2 H₂O → [vacancy] + InF(OH)₂ + 2 HF.", "r²SCAN+rVV10": 5.37, "HSE06-D3(BJ)": 4.87, "rev-vdW-DF2": 4.28, "RPBE": 3.01, "ωB97M-V": 5.17}, {"member": "OiPr", "note": "[surface] + 2 iPrOH → [vacancy] + InF(OiPr)₂ + 2 HF.", "r²SCAN+rVV10": 5.27, "HSE06-D3(BJ)": 4.82, "rev-vdW-DF2": 4.21, "RPBE": 3.17, "ωB97M-V": 5.14}, {"member": "SCH₃", "note": "[surface] + 2 CH₃SH → [vacancy] + InF(SCH₃)₂ + 2 HF.", "r²SCAN+rVV10": 4.0, "HSE06-D3(BJ)": 3.38, "rev-vdW-DF2": 2.97, "RPBE": 1.79, "ωB97M-V": 3.84}, {"member": "acac", "note": "[surface] + 2 Hacac → [vacancy] + InF(acac)₂ + 2 HF. Its own record lists a doubt.", "r²SCAN+rVV10": 3.51, "HSE06-D3(BJ)": 3.11, "rev-vdW-DF2": 2.8, "RPBE": 1.8, "ωB97M-V": 3.25}, {"member": "acnac", "note": "[surface] + 2 Hacnac → [vacancy] + InF(acnac)₂ + 2 HF. Its own record lists a doubt.", "r²SCAN+rVV10": 3.56, "HSE06-D3(BJ)": 3.11, "rev-vdW-DF2": 2.81, "RPBE": 1.88, "ωB97M-V": 3.33}, {"member": "dmae", "note": "[surface] + 2 Hdmae → [vacancy] + InF(dmae)₂ + 2 HF.", "r²SCAN+rVV10": 3.47, "HSE06-D3(BJ)": 3.15, "rev-vdW-DF2": 2.67, "RPBE": 2.04, "ωB97M-V": 3.32}, {"member": "hfac", "note": "[surface] + 2 Hhfac → [vacancy] + InF(hfac)₂ + 2 HF. Its own record lists a doubt.", "r²SCAN+rVV10": 3.5, "HSE06-D3(BJ)": 3.12, "rev-vdW-DF2": 2.8, "RPBE": 1.82, "ωB97M-V": 3.31}, {"member": "tfac", "note": "[surface] + 2 Htfac → [vacancy] + InF(tfac)₂ + 2 HF.", "r²SCAN+rVV10": 3.54, "HSE06-D3(BJ)": 3.13, "rev-vdW-DF2": 2.84, "RPBE": 1.86, "ωB97M-V": 3.27}], "agreement": {"margin": 0.03, "all methods but RPBE": {"on_each_member's_sign": {"agree": 19, "disagree": 0}, "on_each_pair's_order": {"agree": 148, "disagree": 11, "too_close_to_tell": 12}}, "all methods": {"on_each_member's_sign": {"agree": 19, "disagree": 0}, "on_each_pair's_order": {"agree": 136, "disagree": 20, "too_close_to_tell": 15}}, "HSE06-D3(BJ) against r²SCAN+rVV10": {"on_each_member's_sign": {"agree": 19, "disagree": 0}, "on_each_pair's_order": {"agree": 150, "disagree": 9, "too_close_to_tell": 12}, "mean_difference": -0.522, "mean_absolute_difference_as_percent_of_the_mean_size": 12.0, "mean_absolute_difference_in_changes_between_members_as_percent_of_their_mean_size": 12.8}, "rev-vdW-DF2 against r²SCAN+rVV10": {"on_each_member's_sign": {"agree": 19, "disagree": 0}, "on_each_pair's_order": {"agree": 157, "disagree": 4, "too_close_to_tell": 10}, "mean_difference": -0.944, "mean_absolute_difference_as_percent_of_the_mean_size": 21.7, "mean_absolute_difference_in_changes_between_members_as_percent_of_their_mean_size": 15.4}, "ωB97M-V against r²SCAN+rVV10": {"on_each_member's_sign": {"agree": 19, "disagree": 0}, "on_each_pair's_order": {"agree": 157, "disagree": 5, "too_close_to_tell": 9}, "mean_difference": -0.211, "mean_absolute_difference_as_percent_of_the_mean_size": 4.9, "mean_absolute_difference_in_changes_between_members_as_percent_of_their_mean_size": 6.9}, "RPBE against r²SCAN+rVV10": {"on_each_member's_sign": {"agree": 19, "disagree": 0}, "on_each_pair's_order": {"agree": 141, "disagree": 18, "too_close_to_tell": 12}, "mean_difference": -2.05, "mean_absolute_difference_as_percent_of_the_mean_size": 47.2, "mean_absolute_difference_in_changes_between_members_as_percent_of_their_mean_size": 28.1}}}, {"quantity": "the energy of the whole removal from the bulk crystal, in eV", "methods_and_checks": ["A model of a step in thermal atomic layer etching. Materials and reagents are varied systematically, so this pair needn't be a known or workable etch. Each value is the energy of its equation's right side less the left, so a large positive one is a very unfavourable step. What isn't in square brackets is a gas. Each gas is the one written molecule, though some would condense or form dimers, as those of Al and Ga do strongly. Plane-wave PAW DFT, with no zero-point terms. Learned potentials proposed the structures, r²SCAN+rVV10 converged them, and any other method is a single point on those. RPBE has no dispersion term, so can put a state that dispersion binds, as it does a large adsorbed molecule, far too high. This sort missed our check against the temperatures at which chlorosilanes and TiCl₄ begin to etch fluoride powders, which tests only an order. Over 17 cases, the energy of an atom's whole removal from one flat face in r²SCAN+rVV10 put 28 of 38 like pairs (74%) in the measured order, where the mark was 75% and chance gives 50%. Those cases rest on seven slabs, and no other ligand or sort of surface was tested. With two or more ligands on the atom, one search alone can miss a far lower form. "], "members": [{"member": "Br", "note": "[In's share of the crystal] + 2 HBr → InFBr₂ + 2 HF.", "r²SCAN+rVV10": 1.95, "HSE06-D3(BJ)": 1.42, "rev-vdW-DF2": 1.29, "RPBE": 0.35, "ωB97M-V": 1.76}, {"member": "CF₃COO", "note": "[In's share of the crystal] + 2 CF₃COOH → InF(CF₃COO)₂ + 2 HF.", "r²SCAN+rVV10": 2.68, "HSE06-D3(BJ)": 2.42, "rev-vdW-DF2": 2.11, "RPBE": 1.38, "ωB97M-V": 2.59}, {"member": "CH₃", "note": "[In's share of the crystal] + 2 CH₄ → InF(CH₃)₂ + 2 HF.", "r²SCAN+rVV10": 5.03, "HSE06-D3(BJ)": 4.42, "rev-vdW-DF2": 4.14, "RPBE": 3.25, "ωB97M-V": 4.7}, {"member": "Cl", "note": "[In's share of the crystal] + 2 HCl → InFCl₂ + 2 HF.", "r²SCAN+rVV10": 2.4, "HSE06-D3(BJ)": 1.9, "rev-vdW-DF2": 1.73, "RPBE": 0.79, "ωB97M-V": 2.2}, {"member": "C₂H₅", "note": "[In's share of the crystal] + 2 C₂H₆ → InF(C₂H₅)₂ + 2 HF.", "r²SCAN+rVV10": 5.11, "HSE06-D3(BJ)": 4.55, "rev-vdW-DF2": 4.22, "RPBE": 3.42, "ωB97M-V": 4.85}, {"member": "H", "note": "[In's share of the crystal] + 2 H₂ → InH₂F + 2 HF.", "r²SCAN+rVV10": 4.24, "HSE06-D3(BJ)": 3.56, "rev-vdW-DF2": 3.44, "RPBE": 2.41, "ωB97M-V": 3.86}, {"member": "HCOO", "note": "[In's share of the crystal] + 2 HCOOH → InF(HCOO)₂ + 2 HF.", "r²SCAN+rVV10": 2.54, "HSE06-D3(BJ)": 2.29, "rev-vdW-DF2": 1.97, "RPBE": 1.25, "ωB97M-V": 2.44}, {"member": "I", "note": "[In's share of the crystal] + 2 HI → InFI₂ + 2 HF.", "r²SCAN+rVV10": 1.66, "HSE06-D3(BJ)": 1.1, "rev-vdW-DF2": 1.01, "RPBE": 0.08, "ωB97M-V": 1.49}, {"member": "Me₂amd", "note": "[In's share of the crystal] + 2 H(Me₂amd) → InF(Me₂amd)₂ + 2 HF.", "r²SCAN+rVV10": 2.82, "HSE06-D3(BJ)": 2.41, "rev-vdW-DF2": 2.2, "RPBE": 1.61, "ωB97M-V": 2.68}, {"member": "NMe₂", "note": "[In's share of the crystal] + 2 HNMe₂ → InF(NMe₂)₂ + 2 HF.", "r²SCAN+rVV10": 4.63, "HSE06-D3(BJ)": 4.17, "rev-vdW-DF2": 3.76, "RPBE": 3.08, "ωB97M-V": 4.46}, {"member": "OCH₃", "note": "[In's share of the crystal] + 2 CH₃OH → InF(OCH₃)₂ + 2 HF.", "r²SCAN+rVV10": 4.28, "HSE06-D3(BJ)": 3.92, "rev-vdW-DF2": 3.46, "RPBE": 2.64, "ωB97M-V": 4.15}, {"member": "OH", "note": "[In's share of the crystal] + 2 H₂O → InF(OH)₂ + 2 HF.", "r²SCAN+rVV10": 4.18, "HSE06-D3(BJ)": 3.79, "rev-vdW-DF2": 3.37, "RPBE": 2.46, "ωB97M-V": 4.01}, {"member": "OiPr", "note": "[In's share of the crystal] + 2 iPrOH → InF(OiPr)₂ + 2 HF.", "r²SCAN+rVV10": 4.08, "HSE06-D3(BJ)": 3.74, "rev-vdW-DF2": 3.3, "RPBE": 2.62, "ωB97M-V": 3.97}, {"member": "SCH₃", "note": "[In's share of the crystal] + 2 CH₃SH → InF(SCH₃)₂ + 2 HF.", "r²SCAN+rVV10": 2.81, "HSE06-D3(BJ)": 2.3, "rev-vdW-DF2": 2.06, "RPBE": 1.24, "ωB97M-V": 2.67}, {"member": "acac", "note": "[In's share of the crystal] + 2 Hacac → InF(acac)₂ + 2 HF. Its own record lists a doubt.", "r²SCAN+rVV10": 2.32, "HSE06-D3(BJ)": 2.03, "rev-vdW-DF2": 1.89, "RPBE": 1.26, "ωB97M-V": 2.08}, {"member": "acnac", "note": "[In's share of the crystal] + 2 Hacnac → InF(acnac)₂ + 2 HF. Its own record lists a doubt.", "r²SCAN+rVV10": 2.37, "HSE06-D3(BJ)": 2.03, "rev-vdW-DF2": 1.9, "RPBE": 1.33, "ωB97M-V": 2.16}, {"member": "dmae", "note": "[In's share of the crystal] + 2 Hdmae → InF(dmae)₂ + 2 HF.", "r²SCAN+rVV10": 2.28, "HSE06-D3(BJ)": 2.07, "rev-vdW-DF2": 1.75, "RPBE": 1.49, "ωB97M-V": 2.16}, {"member": "hfac", "note": "[In's share of the crystal] + 2 Hhfac → InF(hfac)₂ + 2 HF. Its own record lists a doubt.", "r²SCAN+rVV10": 2.31, "HSE06-D3(BJ)": 2.04, "rev-vdW-DF2": 1.89, "RPBE": 1.27, "ωB97M-V": 2.14}, {"member": "tfac", "note": "[In's share of the crystal] + 2 Htfac → InF(tfac)₂ + 2 HF.", "r²SCAN+rVV10": 2.35, "HSE06-D3(BJ)": 2.05, "rev-vdW-DF2": 1.93, "RPBE": 1.31, "ωB97M-V": 2.11}], "agreement": {"margin": 0.03, "all methods but RPBE": {"on_each_member's_sign": {"agree": 19, "disagree": 0}, "on_each_pair's_order": {"agree": 149, "disagree": 11, "too_close_to_tell": 11}}, "all methods": {"on_each_member's_sign": {"agree": 19, "disagree": 0}, "on_each_pair's_order": {"agree": 136, "disagree": 20, "too_close_to_tell": 15}}, "HSE06-D3(BJ) against r²SCAN+rVV10": {"on_each_member's_sign": {"agree": 19, "disagree": 0}, "on_each_pair's_order": {"agree": 150, "disagree": 9, "too_close_to_tell": 12}, "mean_difference": -0.412, "mean_absolute_difference_as_percent_of_the_mean_size": 13.0, "mean_absolute_difference_in_changes_between_members_as_percent_of_their_mean_size": 12.8}, "rev-vdW-DF2 against r²SCAN+rVV10": {"on_each_member's_sign": {"agree": 19, "disagree": 0}, "on_each_pair's_order": {"agree": 157, "disagree": 4, "too_close_to_tell": 10}, "mean_difference": -0.664, "mean_absolute_difference_as_percent_of_the_mean_size": 21.0, "mean_absolute_difference_in_changes_between_members_as_percent_of_their_mean_size": 15.3}, "ωB97M-V against r²SCAN+rVV10": {"on_each_member's_sign": {"agree": 19, "disagree": 0}, "on_each_pair's_order": {"agree": 158, "disagree": 4, "too_close_to_tell": 9}, "mean_difference": -0.187, "mean_absolute_difference_as_percent_of_the_mean_size": 5.9, "mean_absolute_difference_in_changes_between_members_as_percent_of_their_mean_size": 6.8}, "RPBE against r²SCAN+rVV10": {"on_each_member's_sign": {"agree": 19, "disagree": 0}, "on_each_pair's_order": {"agree": 141, "disagree": 18, "too_close_to_tell": 12}, "mean_difference": -1.41, "mean_absolute_difference_as_percent_of_the_mean_size": 44.6, "mean_absolute_difference_in_changes_between_members_as_percent_of_their_mean_size": 28.0}}}]}